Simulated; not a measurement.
{"film": "amorphous In–Ga–Zn oxide (In:Ga:Zn = 2:2:1)", "defect": "one added H", "method": "Plane-wave PAW DFT in VASP 6.6.1, with the potentials In_d, Ga_d_GW, Zn, O and H, at 450 eV, in a periodic amorphous cell of about 72 metal atoms, made self-consistent at the one k-point (¼, ¼, ¼). Each run begins with a rough one in PBEsol, which in a charged cell gives a BRMIX warning, as it starts from neutral atoms. Every run is a single point at a structure that r²SCAN relaxed in our DFT code, in a cell that a learned potential had quenched. A defect's structure is a minimum from a search about one site. It needn't be the lowest there, nor its charge the stable one. The cell has one defect for about 100 O, and a uniform background cancels any charge. Its O are matched to the perfect film's by the least movement, which also names any vacant site, and a distance from the defect is from the nearest of that site and its H. r²SCAN and LAK are meta-GGAs, and HSE06 is a screened hybrid. A shift is a core electron's binding energy, as XPS sees it, less its element's mean in the perfect cell. An initial-state shift has no hole, and is that of the depth of r²SCAN's 1s level, for the metals too. A shift with the hole comes from the cost in total energy of taking an electron from one atom's O 1s, In 3d, Ga 2p or Zn 2p shell and out of the cell, while the valence electrons relax, without spin, and the atoms and the other core electrons are held. That cost less the 1s level's depth is set against its mean over eight O, or two atoms of that metal, drawn at random from the perfect cell, and the difference is added to the initial-state shift. A defect's cell is aligned with the perfect one on the levels of the half of the atoms that lie furthest from the defect. The atoms described are any hydroxyl's O, the nearest metal to any H on metal and, where electrons are trapped, the nearby metal or pair of metals whose spheres gain most s electrons in r²SCAN. Beside an H, those must also match the metals that hold the electrons in our DFT code. If that leaves no O or no metal, the most changed one is added, which is that within 4 Å whose 1s level the defect moves most, up or down. In, Ga and Zn count as bonded to O within 2.65, 2.35 and 2.5 Å, and to H within 2.45, 2.2 and 2.25, and H to O within 1.3.", "film's_making": "The film is modelled by 8 cubic, periodic and stoichiometric cells of 168 atoms, with no surface and no hydrogen of their own. A learned potential cooled each from a melt, at 10 K/ps from 1,900 to 700 K, at no pressure. r²SCAN relaxed the cells to zero pressure, though a cube keeps a shear stress of about 1 GPa, and aged them: it put a vacancy (neutral, and +2) or a proton at each O, or a hydride beside each metal atom, relaxed, undid that and relaxed again, and kept any form that was over 0.04 eV lower with no O–O or metal–metal bond. A wider search can still find lower ones. A sputtered or ALD film isn't made so, and its structure may differ.", "known_errors": "An initial-state shift can have the wrong sign beside a defect: in our first 450 or so defects, r²SCAN's hole added 0.4 to 1.0 eV at a hydroxyl, and took 0.3 to 1.0 eV from a metal with trapped electrons, 0.2 ± 0.1 from a hydride's metal and 0.1 ± 0.2 from an O beside a vacancy. Beside a charged defect that was alone, with no free carriers, the shifts would be roughly 0.2 eV higher for each positive charge and lower for each negative one, which can be 100% of them, and that isn't added. The few drawn atoms leave the zero of the shifts with a hole unsure by about 0.04 eV, or 8% of a shift of 0.5 eV. In five defects' cells, a cutoff of 600 eV or four k-points moved r²SCAN's shifts by at most 0.01 eV, or 2% of their mean size. Between gases, such shifts were within about 5% of those of PySCF with all electrons, though each metal had only two or three gases. No larger cell was tried, and no second code has repeated a film.", "lab_check": "Against hydroxyls' measured O 1s shifts in eight crystalline hydroxides and oxyhydroxides, r²SCAN's were 14% (0.16 eV) off on average, mostly too small, which passes our bar of 25%. LAK's and HSE06's were 12% off. In amorphous InGaZnO₄, ZnGa₂O₄ and ZnAl₂O₄, seven separations of O 1s from a metal's line, less the same in that metal's own oxide, were 92% (0.23 eV) off in r²SCAN, which misses that bar, though the sources themselves scatter by 0.1 to 0.3 eV. The shifts of metal–metal bonds in GaSe and InSe had the right sign and were 33% too small, but are too few for a test. No shift at a vacancy or a hydride was checked.", "series": "XPS shifts: added H atoms in amorphous In–Ga–Zn oxide (In:Ga:Zn = 2:2:1)", "cell": {"name": "cell 2, site 91", "atoms_with_no_defect": "In28 Ga28 Zn14 O98", "side_Å": 12.9, "film's_density_g/cm³": 5.88}, "charge": "−1", "hydrogen_is": "a hydroxyl", "atoms_within_4_Å_of_the_defect_or_described_below,_by_their_numbers_in_this_cell,_xyz_in_Å": "H 168: 0.00 0.00 0.00; O 103: -0.45 -0.54 0.70; O 102: 0.85 1.51 -0.56; Zn 68: -2.41 -0.14 0.94; In 20: 0.40 0.36 2.60; In 16: -0.52 -2.73 0.15; O 76: -2.34 1.73 0.21; In 13: -0.67 2.85 0.44; O 70: 2.42 -0.31 1.71; O 91: 0.62 2.35 2.01; Ga 34: 1.52 -2.34 -1.60; In 6: 2.44 2.00 0.87; O 95: -1.93 -2.40 -1.49; O 73: -1.79 0.18 2.96; Ga 30: 1.22 2.78 -1.84; O 92: -0.74 -0.01 -3.65; O 82: -1.98 -2.65 1.77; O 96: 1.42 -3.36 1.08; Zn 69: -2.30 -0.99 -2.87; O 134: 0.60 -1.62 3.55", "about_this_form": ["Its H is bonded as at charge +1, and metals nearby trap the two further electrons. Except in Ga-rich films with no In, such forms nearly always lie over their site's form at +1 in HSE06, even with the Fermi level at the conduction edge.", "The film doesn't go back once this defect is undone, so its changes include a lasting rearrangement."], "atoms": [{"line": "O 1s of atom 103", "is": "a hydroxyl's O", "neighbours_(and_how_many_O_each_metal_has)": "Zn at 2.01 Å (4 O), In at 2.25 Å (5 O), In at 2.27 Å (6 O); H at 0.989 Å", "from_the_defect_Å": 0.99, "in_the_perfect_film": "Ga at 1.86 Å (4 O), Zn at 2.08 Å (4 O), In at 2.14 Å (5 O)", "moved_from_there_Å": 0.48, "initial-state_shift_in_r²SCAN_eV": 0.45, "of_which_the_change_from_the_perfect_film_eV": 0.2, "shift_with_the_hole_eV": {"r²SCAN": 0.88, "LAK": 0.94, "HSE06": 0.85}}, {"line": "Ga 2p of atom 34", "is": "a metal with a share of the trapped electrons", "neighbours": "O at 1.92, 1.95 and 2.05 Å; nearest metal In at 2.72 Å", "from_the_defect_Å": 3.22, "in_the_perfect_film": "O at 1.83, 1.86, 1.91 and 1.93 Å; nearest metal In at 3.05 Å", "moved_from_there_Å": 2.27, "s_electrons_gained_in_r²SCAN": 0.2, "initial-state_shift_in_r²SCAN_eV": -0.02, "of_which_the_change_from_the_perfect_film_eV": -0.43, "shift_with_the_hole_eV": {"r²SCAN": -0.57, "LAK": -0.59, "HSE06": -0.63}}], "other_atoms_within_4_Å": {"columns": "the atom (and its neighbours), its distance from the defect in Å, its initial-state shift in r²SCAN, and the change in that from the perfect film, in eV", "rows": ["O 102 (In2Ga, was InGa2) 1.82 -0.66 -0.52", "Zn 68 (4 O) 2.59 -0.28 -0.15", "In 20 (6 O, was 5 O) 2.66 -0.14 -0.28", "In 16 (5 O) 2.78 0.06 0.02", "O 76 (In2Zn) 2.92 -0.42 -0.17", "In 13 (5 O, was 4 O) 2.96 -0.32 -0.23", "O 70 (In4, was In4Ga) 2.98 -0.54 -0.74", "O 91 (In3Zn, was In3) 3.15 -0.41 -0.37", "In 6 (7 O) 3.27 -0.06 0.05", "O 95 (InGaZn) 3.43 -0.24 -0.32", "O 73 (In3Zn) 3.46 -0.13 -0.29", "Ga 30 (4 O) 3.55 -0.13 -0.13", "O 92 (InGaZn) 3.72 0.20 -0.12", "O 82 (In3) 3.75 -0.10 0.09", "O 96 (In2GaZn) 3.80 -0.43 -0.37", "Zn 69 (4 O) 3.81 -0.40 -0.11", "O 134 (In4) 3.94 0.08 -0.15"]}, "initial-state_shifts_in_r²SCAN_of_the_cell's_97_O_other_than_a_hydroxyl's": {"mean_change_from_the_perfect_film_of_the_10_within_4_Å_eV": -0.3, "greatest_eV": {"here": 0.71, "at_the_same_sites_in_the_perfect_film": 0.96}, "number_over_+0.8_eV": {"here": 0, "at_the_same_sites_in_the_perfect_film": 1}}, "rough_addition_to_the_shifts_beside_the_defect_if_it_were_alone,_with_no_background_or_free_carriers,_as_a_point_charge_in_the_film's_calculated_static_permittivity_eV": -0.21, "mean_seconds_for_one_hole_on_16_vCPUs,_with_the_last_two_starting_from_r²SCAN's_orbitals": {"the start in PBEsol": 242, "r²SCAN": 434, "LAK": 530, "HSE06": 2846}, "run_times": ["r²SCAN ground state, with core levels and field gradients, in VASP, 2 runs (168 to 169 atoms): 610 to 866 s each on 16 vCPUs (AMD EPYC, Intel Xeon).", "single points with a core hole in r²SCAN, then LAK, then HSE06, in VASP, 2 runs (169 atoms): 3,030 to 5,077 s each on 16 vCPUs (AMD EPYC, Intel Xeon).", "LAK ground state, with core levels and field gradients, in VASP (169 atoms): 1,056 s on 16 vCPUs (Intel Xeon).", "HSE06 ground state, with core levels and field gradients, in VASP (169 atoms): 4,367 s on 16 vCPUs (AMD EPYC)."]}